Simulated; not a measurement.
{"formula": "La3ON2", "space_group": "P-3m1", "property": "relaxed structure and formation energy", "method": {"name": "r²SCAN", "program": "dft", "known_error": "On compounds other than oxides and halides in our tests, it missed measured formation enthalpies by 0.06 eV per atom and volumes by 1.6% on average. Its competing phases and elements may have used any of our builds. Put on one zero, their energies agreed within 0.13 meV per atom in nine of ten, but about one magnetic run in fifty ended in another state."}, "notes": ["The hull is built from a list of measured and predicted phases of these elements, in the same method. Most of those were relaxed by a learned potential and then loosely by DFT, which in a few left the potential's cell as it was.", "The states at the Fermi level are averaged over about 0.1 eV.", "A label such as La1 counts that element's sites, in the structure's order.", "The formation energy is relative to double hcp La, O₂ molecules and N₂ molecules."], "values": {"formation_energy_eV_per_atom": -2.112, "energy_above_hull_meV_per_atom": 0, "cohesive_energy_eV_per_atom": 6.15, "band_gap_eV": 0.0, "states_at_fermi_level_per_eV_per_atom": 0.22, "unenhanced_sommerfeld_coefficient_mJ_per_K2_per_mol_of_atoms": 0.51, "density_g_per_cm3": 7.05, "volume_Å3_per_atom": 18.09, "magnetic_order": "none", "dimensions_of_bonding": 3, "is_polar": false, "nearest_neighbours_Å": {"La–N": 2.54, "La–O": 2.65}, "neighbours": {"La1": "6 N at 2.68 Å [LaN₆ octahedron]", "La2": "3 N at 2.54 Å and 3 O at 2.65 Å [LaN₃O₃ octahedron]", "N": "6 La (3 at 2.54 and 3 at 2.68 Å)", "O": "6 La at 2.65 Å"}, "shortest_distances_of_other_pairs_Å": {"La–La": 3.67}, "lowest_mixture_of_other_formulas": [{"formula": "La4ON3", "space_group": "Cmmm", "share_of_atoms": 0.667, "formation_energy_eV_per_atom": -1.973, "structure_is_from": "Alexandria"}, {"formula": "La2ON", "space_group": "R-3m", "share_of_atoms": 0.333, "formation_energy_eV_per_atom": -2.375, "structure_is_from": "Alexandria"}], "energy_above_that_mixture_meV_per_atom": -5}, "structure": {"cell": {"a": 3.711, "c": 9.1}, "sites": [["La", "1a", 0, 0, 0], ["La", "2d", "1/3", "2/3", 0.3279], ["N", "2d", "1/3", "2/3", 0.8223], ["O", "1b", 0, 0, 0.5]], "relaxed_in": "r²SCAN", "before_relaxation": {"source": "a guess, made by putting other elements into a known structure and scaling its cell", "space_group": "P-3m1", "cell": {"a": 3.596, "c": 9.193}, "sites": [["La", "1a", 0, 0, 0], ["La", "2d", "1/3", "2/3", 0.2976], ["N", "2d", "1/3", "2/3", 0.8383], ["O", "1b", 0, 0, 0.5]]}}, "notes_on_the_results": {"notes": ["DFT reaches this structure both by itself and after a learned potential has taken the relaxation's first steps. No distortion of lower symmetry was looked for, except any that an order of spins or orbitals brings, so the crystal may be unstable against one.", "Through its 6 N, La1 shares edges with 12 La, and corners with 6 La (La–N–La 175°). Through its 3 N and 3 O, La2 shares edges with 12 La, and corners with 6 La (La–N/O–La 175 to 180°).", "Another structure of this formula, one from Alexandria in space group Immm, lies 1 meV per atom above the crystal, which counts as a tie, and has nearly the same volume.", "No lower state came from starting with parallel spins."]}, "run_times": {"relaxation_and_ground_state": ["The learned potential PET-MAD, first guess at the structure, which DFT may not use (6 atoms): 10 s on 4 vCPUs (AMD EPYC).", "r²SCAN single point, 6 runs (6 atoms): from 6 s (72 k-points, spin-polarised) to 20 s (882 k-points) on 4 vCPUs, summing to 94 s.", "r²SCAN relaxation, 2 runs (6 atoms): 8 s (144 k-points, 6 steps) and 27 s (400 k-points, 5 steps) on 4 vCPUs.", "r²SCAN single point with band energies (6 atoms, 540 k-points, bands at 202 k-points): 29 s on 4 vCPUs (Intel Xeon).", "Together these used 11 vCPU-minutes."]}}